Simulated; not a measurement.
{"formula": "YPd2Ge2", "space_group": "I4/mmm", "property": "plasma frequency and Fermi velocity", "method": {"name": "r²SCAN", "program": "The DFT code and BoltzTraP2 26.3.1", "known_error": "In our tests on 28 metals, its plasma frequencies missed the measured ones by 13% in the median and were mostly too high, most of all in the magnets Fe and FeSn, at 1.7 and 2.6 times the measured."}, "notes": ["BoltzTraP2 interpolated the bands from 210 irreducible k-points. The sums over the Fermi surface are at 300 K, without spin–orbit coupling. The plasma frequency is Drude's, unscreened. All electrons are taken to have one mean free path λ, which isn't calculated. Correlations that make electrons heavier are left out."], "caution": "The crystal's structure or ground state is in some doubt; see the notes after the results.", "structure": {"cell": {"a": 4.233, "c": 10.153}, "sites": [["Y", "2a", 0, 0, 0], ["Pd", "4d", 0, 0.5, 0.25], ["Ge", "4e", 0, 0, 0.3807]], "relaxed_in": "r²SCAN", "starting_structure": "a calculated one from the Open Quantum Materials Database"}, "values": {"plasma_frequency_eV": 5.46, "rms_fermi_velocity_1e5_m_per_s": 6.76, "resistivity_times_mean_free_path_1e-16_ohm_m2": 11.6, "lowest_plasma_frequency_eV": 4.63, "highest_plasma_frequency_eV": 6.82, "resistivity_times_mean_free_path_along_best_axis_1e-16_ohm_m2": 7.85, "resistivity_times_mean_free_path_along_worst_axis_1e-16_ohm_m2": 15.3}, "ground_state": {"method": "r²SCAN", "program": "dft", "energy_above_hull_meV_per_atom": 0, "magnetic_order": "none"}, "notes_on_the_results": {"notes": ["The plasma frequency is 4.63 eV in the ab plane and 6.82 along c, with a root mean square of 5.46.", "The resistivity times λ is 15.3 × 10⁻¹⁶ Ω m² in the ab plane and 7.85 along c, with a harmonic mean of 11.6.", "The remaining notes are on the crystal's structure and ground state.", "Learned potentials relaxed some other structures of this formula and put them higher, and DFT didn't calculate them, so one may still be lower."]}, "run_times": {"this_property": ["r²SCAN single point with band energies, 3 runs (5 atoms, 512 k-points): from 8 s (bands at 89 k-points) to 19 s (bands at 320 k-points) on 4 vCPUs (AMD EPYC), summing to 39 s.", "BoltzTraP2, band interpolation and Boltzmann transport, 2 runs (5 atoms, 4 bands): 9 s (210 irreducible k-points) and 10 s (89 irreducible k-points) on 4 vCPUs (AMD EPYC).", "Together these used 3.9 vCPU-minutes."]}}